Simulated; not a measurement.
{"formula": "ReSbO6", "space_group": "P2_1/m", "property": "spin–orbit splittings at the band edges", "method": {"name": "r²SCAN with spin–orbit coupling", "program": "dft", "known_error": "In our tests on 11 semiconductors with no atom heavier than tellurium, r²SCAN's split-off energies were typically 5% under the measured ones (in Carrier and Wei, arXiv:cond-mat/0403409), while its gaps are usually too narrow, and its spin splittings have had only one test against measurement (Sakano et al., arXiv:1205.3005)."}, "notes": ["The bands, and so the gap, were made self-consistent with spin–orbit coupling, with no atom moved.", "The crystal has an inversion, which with time reversal keeps every level twofold, so no band's spins are split.", "Coordinates of k are in the reciprocal axes of the conventional cell.", "The remaining notes are on the crystal's structure and ground state.", "The gap in r²SCAN is typically 20 to 30% too narrow, by our tests."], "values": {"r²SCAN_gap_without_the_coupling_eV": 2.08, "r²SCAN_gap_with_the_coupling_eV": 2.02, "valence_top_at": "near k = (0.14, 0.01, −0.06)", "conduction_bottom_at": "zone-boundary point k = (0.5, 0, 0)", "valence_spin_splitting_meV": 0, "valence_spin_splitting_coefficient_α_eV_Å": 0, "conduction_spin_splitting_meV": 0, "conduction_spin_splitting_coefficient_α_eV_Å": 0}, "structure": {"cell": {"a": 5.112, "b": 7.26, "c": 5.303, "beta": 90.03}, "sites": [["Re", "2a", 0, 0, 0], ["Sb", "2d", 0.5, 0, 0.5], ["O", "2e", 0.0964, 0.25, 0.9831], ["O", "2e", 0.3792, 0.25, 0.4782], ["O", "4f", 0.1886, 0.5512, 0.7133], ["O", "4f", 0.2917, 0.5519, 0.1924]], "relaxed_in": "r²SCAN", "starting_structure": "a calculated one from the Materials Project"}, "ground_state": {"method": "r²SCAN", "program": "dft", "energy_above_hull_meV_per_atom": 40, "magnetic_order": "none"}, "notes_on_the_results": {"notes": ["Without the coupling, neither edge is a threefold level that lies clear of the other bands, so no split-off energy is given."]}, "run_times": {"this_property": ["r²SCAN+SOC single point with band energies (16 atoms, 54 k-points, with a search for the band edges over many further k-points): 26 s on 16 vCPUs (Intel Xeon)."]}}